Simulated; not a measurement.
{"formula": "TlAcTa2O7", "space_group": "P4/mmm", "property": "electric field gradients and quadrupole couplings", "method": {"name": "r²SCAN", "program": "dft", "known_error": "In our tests on 74 crystals, 83 quadrupole couplings of various elements lay typically 10% from the measured ones, and within 25% four times in five, though small ones can be far off."}, "notes": ["The gradients are for atoms at rest. Vzz is the tensor's principal value of largest size. A coupling is the size of eQVzz/h, for the isotope's tabulated quadrupole moment Q (Stone, IAEA, INDC(NDS)-0833, 2021). A site's number counts its element's sites in the structure's order.", "Spin–orbit coupling is left out, which can move the gradients at and beside Tl and Ta. In our tests it moved some heavy elements' by next to nothing, and Bi's in Bi₂Se₃ by over half.", "We haven't compared a gradient at Tl and Ac with measurement, so the known error doesn't cover it.", "The remaining notes are on the crystal's structure and ground state.", "The gap in r²SCAN is typically 20 to 30% too narrow, by our tests."], "values": {"sites": {"Tl": {"Vzz_1e21_V_per_m2": 4.29, "asymmetry": 0.0}, "Ac": {"Vzz_1e21_V_per_m2": 8.89, "asymmetry": 0.0}, "Ta": {"Vzz_1e21_V_per_m2": -2.32, "asymmetry": 0.0, "isotope": "181Ta", "quadrupole_coupling_size_MHz": 178, "highest_NQR_line_MHz": 38.2}, "O1": {"Vzz_1e21_V_per_m2": 1.67, "asymmetry": 0.0, "Vzz_axis": "along c (towards a neighbouring Ta)", "isotope": "17O", "quadrupole_coupling_size_MHz": 1.04, "highest_NQR_line_MHz": 0.311}, "O2": {"Vzz_1e21_V_per_m2": -4.49, "asymmetry": 0.0, "Vzz_axis": "along c (towards a neighbouring Ta)", "isotope": "17O", "quadrupole_coupling_size_MHz": 2.78, "highest_NQR_line_MHz": 0.835}, "O3": {"Vzz_1e21_V_per_m2": 2.86, "asymmetry": 0.75, "Vzz_axis": "at right angles to c", "isotope": "17O", "quadrupole_coupling_size_MHz": 1.77, "highest_NQR_line_MHz": 0.488}}}, "structure": {"cell": {"a": 3.89, "c": 11.292}, "sites": [["Tl", "1a", 0, 0, 0], ["Ac", "1b", 0, 0, 0.5], ["Ta", "2h", 0.5, 0.5, 0.2902], ["O", "1d", 0.5, 0.5, 0.5], ["O", "2h", 0.5, 0.5, 0.1325], ["O", "4i", 0, 0.5, 0.3276]], "relaxed_in": "r²SCAN", "starting_structure": "a calculated one from the Alexandria database"}, "ground_state": {"method": "r²SCAN", "program": "dft", "energy_above_hull_meV_per_atom": 41, "magnetic_order": "none"}, "notes_on_the_results": {"notes": ["By Löwdin's projections, O1's p orbital along the axis of Vzz holds 1.66 electrons, and the two across it 1.67 each on average; O2's p orbital along the axis of Vzz holds 1.63 electrons, and the two across it 1.58 each on average; O3's p orbital along the axis of Vzz holds 1.60 electrons, and the two across it 1.68 each on average. These counts move charge from anions to cations, so they compare only between sites with like neighbours, and to about 0.03 electron. In our tests an imbalance of under 0.2 electron followed the gradient poorly."]}, "run_times": {"this_property": ["r²SCAN single point with electric field gradients (11 atoms, 256 k-points): 51 s on 4 vCPUs (Intel Xeon).", "r²SCAN single point (11 atoms, 256 k-points): 30 s on 4 vCPUs (Intel Xeon).", "Together these used 5.4 vCPU-minutes."]}}